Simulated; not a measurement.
{"formula": "Cd2OSe", "space_group": "I-42d", "property": "point defect", "of": {"defect": "O vacancy"}, "method": {"name": "HSE06 supercell at one k-point, with the atoms held where r²SCAN left them after a search in PBEsol, and corrected for its size", "program": "VASP 6.6.1, with our DFT code for the band gap and the permittivities, and pydefect 0.10.1 for the correction", "known_error": "Seven anion vacancies' levels were 0.5 eV from measured ones on average."}, "notes": ["A shallow level's depth isn't the hybrid's own, since the model takes its mass and permittivity from the study in r²SCAN.", "The remaining notes are on the crystal's structure and ground state.", "The gap of an oxide of Zn, Cd, In or tetravalent Sn in r²SCAN is often half the real one."], "caution": "Some of these results are doubtful; see the notes after them.", "values": {"host_band_gap_eV": 0.84, "stable_charges": [2, 1, 0], "further_charges_may_be_stable": true, "transition_levels": [{"charges": "+2/+1", "above_valence_band_eV": 0.8, "below_conduction_band_eV": 0.03, "kind": "shallow donor"}, {"charges": "+1/0", "above_valence_band_eV": 0.84, "below_conduction_band_eV": 0.0, "kind": "shallow donor"}]}, "structure": {"cell": {"a": 5.609, "c": 10.962}, "sites": [["Cd", "8d", 0.1815, 0.25, 0.125], ["O", "4a", 0, 0, 0], ["Se", "4b", 0, 0, 0.5]], "relaxed_in": "r²SCAN", "starting_structure": "a calculated one from the Alexandria database"}, "ground_state": {"method": "r²SCAN", "program": "our DFT code", "energy_above_hull_meV_per_atom": 84, "magnetic_order": "none"}, "notes_on_the_results": {"notes": ["Charges from +2 to 0 were calculated, in a supercell of 48 atoms whose images lie 10.4 Å apart. There, at one mean-value k-point, away from Γ, VASP relaxed seven defect structures with PBEsol, and then, with r²SCAN, the best at each charge that the defect held. A relaxation stops, often at its first step in the second functional, once it is predicted to gain under 4 meV more in the first or 8 meV in the second, and that gain is counted. One that runs out of steps may have up to 50 meV left. The size correction (after Kumagai and Oba) uses a static permittivity of 12.2 to 12.7 by axis, from our DFT code's perturbation theory with r²SCAN. That functional gives this crystal a direct gap of only 0.29 eV, so the permittivity is a rough one, from a coarse k-mesh that avoids the points of high symmetry.", "VASP then ran HSE06 on three of the defect's structures and on the perfect cell, with the atoms held. Those are the states that were stable in r²SCAN or might become so, and the hybrid hasn't tested any other charge. The valence-band top is the perfect cell's highest level, moved by r²SCAN's step from its k-point to the true top, and the gap of 0.8 eV is HSE06's by our DFT code.", "As the Fermi level rises through the gap, the defect's charge goes from +2 to +1, then 0. (+2/+1) is shallow: no deeper state of its electron was found, and a hydrogen-like model with a calculated band mass of 0.092 free-electron masses binds it by roughly 0.033 eV. (+1/0) is shallow: no deeper state of its electron was found, and a hydrogen-like model with a calculated band mass of 0.092 free-electron masses binds it by under 0.01 eV. No negative state was found to be stable in the gap.", "Counting from the valence-band top, the study from r²SCAN's energies, in the same gap, has (+2/0) at 0.76 eV.", "At a charge of +2, its 4 nearest Cd (at first 2.21 Å away) move about 0.7 Å outwards.", "No run was made at a negative charge, since the search stops where PBEsol shows no level of the defect's own for more electrons, so such a state isn't ruled out."]}, "run_times": {"this_property": ["Our DFT code, r²SCAN single point (8 atoms, 75 k-points): 8 s on 4 vCPUs (Intel Xeon Platinum 8375C).", "Our DFT code, HSE06 single point (8 atoms, 5×5×5 k-mesh): 34 s on 16 vCPUs (AMD EPYC).", "Our DFT code, HSE06 single point with band energies (8 atoms, 5×5×5 k-mesh, bands at 3 k-points): 47 s on 16 vCPUs (AMD EPYC).", "Our DFT code, r²SCAN single point with band energies (8 atoms, 5×5×5 k-mesh, bands at 4 k-points): 7 s on 4 vCPUs (AMD EPYC).", "Our DFT code, r²SCAN DFPT permittivity and Born charges with their ground state (8 atoms, 75 k-points): 7.1 min on 4 vCPUs (Intel Xeon 6975P-C).", "Our DFT code, r²SCAN DFPT Γ-point phonons with their ground state (8 atoms, 75 k-points): 57 min on 4 vCPUs (Intel Xeon Platinum 8375C).", "pydefect, finite-size charge corrections, 8 runs: 2 to 3 s each on 4 vCPUs, summing to 19 s.", "Its runs, timed or not, include those on the perfect crystal, and the semilocal search for the defect's structures."]}}